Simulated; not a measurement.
{"formula": "ScMnSn", "space_group": "P-62m", "property": "plasma frequency and Fermi velocity", "method": {"name": "r²SCAN", "program": "The DFT code and BoltzTraP2 26.3.1", "known_error": "In our tests on 28 metals, its plasma frequencies missed the measured ones by 13% in the median and were mostly too high, most of all in the magnets Fe and FeSn, at 1.7 and 2.6 times the measured."}, "notes": ["BoltzTraP2 interpolated the bands from 428 irreducible k-points. The sums over the Fermi surface are at 300 K, without spin–orbit coupling, averaged over magnetic domains. The plasma frequency is Drude's, unscreened. All electrons are taken to have one mean free path λ, which isn't calculated. Correlations that make electrons heavier are left out.", "These are the figures of the magnetic order that is given, and can change much with that order.", "The remaining notes are on the crystal's structure and ground state.", "r²SCAN can give a metal moments that are too large, or that the real one lacks, and can choose the wrong order.", "r²SCAN's large moments on Mn made several metals' volumes over 5% too large in our tests."], "caution": "The crystal's structure or ground state is in some doubt; see the notes after the results.", "structure": {"cell": {"a": 7.042, "c": 4.302}, "sites": [["Sc", "3f", 0.429, 0, 0], ["Mn", "3g", 0.763, 0, 0.5], ["Sn", "1a", 0, 0, 0], ["Sn", "2d", "1/3", "2/3", 0.5]], "relaxed_in": "r²SCAN", "starting_structure": "a calculated one from the Open Quantum Materials Database"}, "values": {"plasma_frequency_eV": 1.16, "rms_fermi_velocity_1e5_m_per_s": 1.28, "resistivity_times_mean_free_path_1e-16_ohm_m2": 50.1, "lowest_plasma_frequency_eV": 0.66, "highest_plasma_frequency_eV": 1.78, "resistivity_times_mean_free_path_along_best_axis_1e-16_ohm_m2": 22.1, "resistivity_times_mean_free_path_along_worst_axis_1e-16_ohm_m2": 136}, "ground_state": {"method": "r²SCAN", "program": "dft", "energy_above_hull_meV_per_atom": 8, "magnetic_order": "antiferromagnetic"}, "notes_on_the_results": {"notes": ["The plasma frequency is 0.66 eV in the ab plane and 1.78 along c, with a root mean square of 1.16. On their own k-mesh, these sums have 0.65 states per eV and atom at the Fermi level.", "The resistivity times λ is 136 × 10⁻¹⁶ Ω m² in the ab plane and 22.1 along c, with a harmonic mean of 50.1.", "The remaining notes are on the crystal's structure and ground state.", "The crystal lies 8 meV per atom above another structure of this formula, one built by analogy with a form of ScNiSn, in space group Pnma.", "A non-collinear magnetic order, of which none was calculated, is likely to be lower.", "In its magnetic order, a distortion strains the crystal by up to 0.4% and shifts atoms by up to 0.05 Å, which is averaged out in the structure that is given."]}, "run_times": {"this_property": ["r²SCAN single point with band energies, 5 runs (18 atoms, 288 k-points, spin-polarised): from 2.3 min (bands at 320 k-points) to 6.9 min (bands at 428 k-points) on 16 vCPUs, summing to 21 min.", "BoltzTraP2, band interpolation and Boltzmann transport, 3 runs (18 atoms, 18 bands): from 3 s (64 irreducible k-points) to 6 s (428 irreducible k-points) on 4 vCPUs (AMD EPYC), summing to 12 s.", "Together these used 5.6 vCPU-hours."]}}